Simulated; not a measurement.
{"formula": "Cr3Nb5Se20", "space_group": "Pm", "property": "one free layer's structure and bands, and the energy to peel it off the crystal", "method": {"name": "r²SCAN+rVV10", "program": "dft", "known_error": "Layers with moments or a Hubbard U are all but untested against measurement, and in our tests of r²SCAN+rVV10 on others its exfoliation energies lay within the wide scatter of measurements for three crystals and 35% under the one measurement for a fourth, and of gapless layers only graphene has been compared, whose work function it put 0.3 eV too low."}, "notes": ["The layer is polar, so its work functions are for its lower face and then its upper one, by the heights in its structure.", "The layer's values leave out spin–orbit coupling.", "The free layer keeps the order of spins that it has within the crystal, and no other was tried.", "r²SCAN can give a metal moments that the real one lacks, so the layer's may be false, and so may the bands that it has with them.", "The shortest contact between the crystal's layers is Se–Se.", "The layer was relaxed with about 14 Å of vacuum between its images, keeping its symmetry, and wasn't tested for distortions or unstable vibrations. Its cell is converged to about 0.3% by its stress, with any steps made between relaxations in fixed cells.", "The space group and the ground state are the bulk crystal's, as are the sizes of the errors in the later notes, though their warnings about the method hold for the layer too.", "The remaining notes are on the crystal's structure and ground state.", "Without a U, r²SCAN+rVV10 can turn an insulating sulfide or selenide with moments into a metal, as r²SCAN did GaV₄S₈ in our tests, though most such metals had no gap in HSE06 either.", "r²SCAN+rVV10 can give a metal moments that are too large, or that the real one lacks, and can choose the wrong order."], "caution": "The crystal's structure or ground state is in some doubt; see the notes after the results.", "values": {"exfoliation_energy_meV_per_Å2": 25.7, "exfoliation_energy_meV_per_atom": 68, "layer_band_gap_eV": 0.0, "layer_states_at_fermi_level_per_eV_per_atom": 0.2, "layer_work_function_eV": [4.71, 4.64], "layer_step_in_vacuum_level_eV": 0.07, "layer_magnetic_order": "ferromagnetic", "layer_net_moment_μB_per_formula_unit": 8.98, "layer_thickness_between_outermost_nuclei_Å": 7.96, "layer_strain_when_freed_percent": {"least": -0.8, "greatest": -0.4}, "layer_spacing_in_the_crystal_Å": 8.34, "shortest_contact_between_layers_Å": 3.0}, "structure": {"free_layer": {"layer_group_in_its_standard_setting": "pm11", "cell": {"a": 3.516, "b": 20.761, "gamma": 90.0}, "columns": ["element", "x", "y", "height_Å", "moment_within_its_sphere_μB"], "atoms": [["Cr", 0.0, 0.5052, -0.734, 2.81], ["Cr", 0.0, 0.0076, -0.451, 2.78], ["Cr", 0.5, 0.3726, 0.596, 2.81], ["Nb", 0.5, 0.6636, -2.042, 0.07], ["Nb", 0.5, 0.1649, -1.759, 0.03], ["Nb", 0.5, 0.8824, 0.625, 0.16], ["Nb", 0.0, 0.7065, 1.801, 0.02], ["Nb", 0.0, 0.218, 2.058, 0.04], ["Se", 0.0, 0.6478, -3.981, 0.0], ["Se", 0.0, 0.1481, -3.711, 0.0], ["Se", 0.0, 0.75, -3.011, 0.0], ["Se", 0.0, 0.251, -2.743, 0.0], ["Se", 0.5, 0.5331, -2.456, -0.08], ["Se", 0.5, 0.0337, -2.108, -0.1], ["Se", 0.0, 0.8918, -1.261, -0.03], ["Se", 0.0, 0.3875, -1.177, -0.11], ["Se", 0.0, 0.6233, -0.282, -0.02], ["Se", 0.0, 0.1256, 0.041, -0.03], ["Se", 0.5, 0.7514, 0.047, 0.0], ["Se", 0.5, 0.2535, 0.246, -0.03], ["Se", 0.5, 0.4902, 1.03, -0.11], ["Se", 0.5, 0.9932, 1.427, -0.04], ["Se", 0.0, 0.8375, 2.308, 0.0], ["Se", 0.0, 0.3486, 2.34, -0.09], ["Se", 0.5, 0.6183, 2.698, 0.0], ["Se", 0.5, 0.1339, 3.115, 0.0], ["Se", 0.5, 0.7191, 3.771, 0.0], ["Se", 0.5, 0.2382, 3.981, 0.0]], "relaxed_in": "r²SCAN+rVV10"}, "bulk_crystal": {"cell": {"a": 9.266, "b": 3.529, "c": 18.837, "beta": 90.51}, "sites": [["Cr", "1a", 0, 0, 0], ["Cr", "1a", 0.4847, 0, 0.5072], ["Cr", "1b", 0.7496, 0.5, 0.6086], ["Nb", "1a", 0.0463, 0, 0.7324], ["Nb", "1a", 0.5203, 0, 0.2472], ["Nb", "1b", 0.1919, 0.5, 0.3798], ["Nb", "1b", 0.2293, 0.5, 0.1006], ["Nb", "1b", 0.7223, 0.5, 0.8705], ["Se", "1a", 0.0371, 0, 0.1336], ["Se", "1a", 0.0252, 0, 0.3125], ["Se", "1a", 0.0115, 0, 0.4377], ["Se", "1a", 0.4373, 0, 0.1057], ["Se", "1a", 0.4033, 0, 0.3793], ["Se", "1a", 0.5498, 0, 0.8045], ["Se", "1a", 0.5444, 0, 0.9293], ["Se", "1a", 0.5641, 0, 0.6338], ["Se", "1a", 0.9345, 0, 0.8702], ["Se", "1a", 0.9433, 0, 0.5964], ["Se", "1b", 0.1966, 0.5, 0.9725], ["Se", "1b", 0.2241, 0.5, 0.6728], ["Se", "1b", 0.216, 0.5, 0.7981], ["Se", "1b", 0.2901, 0.5, 0.5169], ["Se", "1b", 0.3068, 0.5, 0.244], ["Se", "1b", 0.6698, 0.5, 0.4822], ["Se", "1b", 0.7, 0.5, 0.1895], ["Se", "1b", 0.6902, 0.5, 0.3144], ["Se", "1b", 0.8346, 0.5, 0.7363], ["Se", "1b", 0.8125, 0.5, 0.0101]], "relaxed_in": "r²SCAN+rVV10", "starting_structure": "a calculated one from the Materials Project"}}, "ground_state": {"method": "r²SCAN+rVV10", "program": "dft", "energy_above_hull_meV_per_atom": 11, "magnetic_order": "ferromagnetic", "kind_of_order_is_decided_in_this_method": false}, "notes_on_the_results": {"notes": ["The remaining notes are on the crystal's structure and ground state.", "The magnetic order is undecided, since the lowest states are too close to rank with confidence."]}, "run_times": {"this_property": ["r²SCAN+rVV10 single point, 5 runs (28 atoms, 384 k-points, spin-polarised): 10 to 15 s each on one H100 GPU, summing to 61 s.", "r²SCAN+rVV10 single point, 8 runs (28 atoms, spin-polarised): from 73 s (48 k-points, cell with vacuum) to 5.3 min (384 k-points) on 16 vCPUs, summing to 28 min.", "r²SCAN+rVV10 relaxation in a fixed cell, 4 runs (28 atoms, 48 k-points, spin-polarised, cell with vacuum): from 3.0 min (6 steps) to 7.7 min (7 steps) on 16 vCPUs, summing to 21 min.", "r²SCAN+rVV10 single point with band energies (28 atoms, 48 k-points, bands at 76 k-points, spin-polarised, cell with vacuum): 5.9 min on 16 vCPUs (AMD EPYC).", "Together these used 15 vCPU-hours and 61 s of an H100."]}}